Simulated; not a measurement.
{"formula": "Na4SnO3", "space_group": "Cc", "property": "band gap", "method": {"name": "HSE06, without phonons or spin–orbit coupling, but for the values that name the coupling", "program": "dft", "known_error": "In our tests on 31 oxides and halides of Zn, Cd, Ga, In, Ge, Sn or Sb, HSE06's gap was nearly always narrower than the measured one, by 0.55 eV on average."}, "notes": ["The change that spin–orbit coupling makes to the gap is from HSE06 made self-consistent with it.", "Coordinates of k are in the reciprocal axes of the conventional cell."], "values": {"band_gap_eV": 2.62, "gap_type": "indirect", "valence_top_at": "Γ", "conduction_bottom_at": "zone-boundary point k = (0.5, 0.5, −0.5)", "least_direct_gap_eV": 2.77, "least_direct_gap_at": "zone-boundary point k = (0.5, 0.5, −0.5)", "band_gap_with_spin_orbit_eV": 2.62, "least_direct_gap_with_spin_orbit_eV": 2.77}, "structure": {"cell": {"a": 5.785, "b": 16.627, "c": 5.852, "beta": 110.08}, "sites": [["Na", "4a", 0, 0.0338, 0], ["Na", "4a", 0.017, 0.4565, 0.0328], ["Na", "4a", 0.0184, 0.2467, 0.0049], ["Na", "4a", 0.4681, 0.3591, 0.0601], ["Sn", "4a", 0.0209, 0.3574, 0.5039], ["O", "4a", 0.222, 0.3396, 0.283], ["O", "4a", 0.2541, 0.4343, 0.7408], ["O", "4a", 0.2773, 0.0623, 0.7907]], "relaxed_in": "r²SCAN", "starting_structure": "a calculated one from the Materials Project"}, "ground_state": {"method": "r²SCAN", "program": "dft", "energy_above_hull_meV_per_atom": 0, "band_gap_eV": 2.13, "band_gap_with_spin_orbit_eV": 2.13, "magnetic_order": "none"}, "run_times": {"this_property": ["HSE06 single point with band energies, 2 runs (16 atoms): 22 s (15 k-points, bands at 1 k-point) and 1.7 min (40 k-points, bands at 4 k-points) on 16 vCPUs.", "HSE06+SOC single point with band energies (16 atoms, 15 k-points, bands at 1 k-point): 2.2 min on 16 vCPUs (AMD EPYC).", "Together these used 69 vCPU-minutes."]}}